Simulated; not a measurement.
{"material": "amorphous Y₁O₁.₂₉N₀.₁₄ on monolayer WS₂", "family": "amorphous insulators on monolayer channels", "design": {"channel": "WS2", "host": "Y", "guest": "Y", "share": 0.4, "nitrogen": 0.1}, "what": "one periodic stack of amorphous Y₁O₁.₂₉N₀.₁₄ and monolayer WS₂, with two interfaces", "formula": "W12Y45H8N7O61S24", "method": "A stack is periodic, with one perfect trigonal prismatic sheet of 12 formula units between the two faces of a film of the insulator. The film was melted and quenched alone by the learned potential PET-MAD, with every mass set to 25 u, and four hydrogens on each face, which extra anions balance (two H₂O in an oxide). Restraints kept it within 21 Å, the anions apart, and each hydrogen on an anion near its face. That potential, with D3's dispersion, laid the sheet on the film and set the stack's height. Then r²SCAN+rVV10 relaxed its atoms for up to about eight steps at Γ, and r²SCAN at one other k-point lined up the sheet and the film's middle by the potentials at their atoms. The insulator's edges are medians over 6 cells of the glass alone, which PET-MAD quenched and r²SCAN relaxed. They are from PBE0 with 1/ε∞ of exact exchange, in one snapshot of PET-MAD's zero-point and 300 K vibrations. The sheet is cut from the 2H crystal, as r²SCAN+rVV10 relaxes that. Its edges are the free sheet's in HSE06, each moved as spin–orbit coupling moves r²SCAN's. The code is our DFT code, but for the crystal, the spin–orbit shifts and the glass's ε∞, which are VASP's.", "check_against_measurements": {"summary": "This method failed its check, against 20 barriers for holes by photoemission on MoS₂ and WS₂ of one or more layers. A change of insulator was 1.31 eV off (root mean square), where 0.5 was allowed and predicting no change gives 1.28. The values were 1.0 eV off, and the worst, one each of TiO₂ and ZnO, 2.5 eV. Three changes of channel on silica were 0.95 eV off, against 0.57. Six conduction edges by internal photoemission were from 0.4 eV too low to 1.4 eV too high. These figures are from before hydrogen was tethered to the anions in the melt. The channel's gap, which the barrier for electrons subtracts, is unchecked, as are the density, the permittivity and the bonds.", "properties": {}}, "caveats": ["The barriers rest on the dipoles of the film's faces, which the potential and the assumed amount of hydrogen set, and the standard errors leave that out. The potential feels no long-range field, and nothing keeps a film unpolarised. So a stack's barriers are for the film's middle, between faces whose own can differ by 2 eV. An insulator that is grown on a sheet may meet it quite differently, and its screening of the sheet's gap isn't included.", "A stack has a gap if r²SCAN gives it over 0.3 eV at its one k-point. The others are averaged in, and the mean is unsound if they are the majority.", "By our own rule, a cell is partly crystallised if its cations' strongest Bragg peak is over half a perfect crystal's. Glassy ones have 0.15 to 0.4 of it, and some lie between.", "The hybrid's gaps of these glasses can miss those of real films by about 2 eV either way. Silica's is 9.9 eV against a measured 8.9 (Afanas'ev and Stesmans, 2000).", "The quick quench leaves defects in some films, such as molecules of water, or silicon with under four anions."], "against_photoemission": "This very pair wasn't compared. In the check's Y₂O₃ on monolayer WS₂, the barrier for holes is 1.40 eV below one group's measured value. Nitrogen moves the valence edge, and this design may miss by another amount.", "this_stack": {"electron_barrier_ev": null, "hole_barrier_ev": null, "r2scan_gap_at_one_k_point_ev": 0.183}, "mean_of_all_stacks": {"electron_barrier_ev": null, "hole_barrier_ev": null, "percent_with_a_gap": 37.5}, "partly_crystallised": false, "strongest_bragg_peak_of_the_cations": 0.404, "closest_pair_across_without_hydrogen": {"atoms": "S–O", "angstrom": 2.86}, "hydrogens_on_no_anion": 0, "oxygens_with_two_or_more_hydrogens": 0, "quench_ps": 13.8, "structure_from_learned_potential": {"lattice_angstrom": [[10.97, 0.0, 0.0], [-5.485, 9.5, 0.0], [0.0, 0.0, 25.33]], "sites_fractional": [["W", 0.1843, 0.6836, 0.0617], ["S", 0.8519, 0.349, 0.0003], ["S", 0.8509, 0.3527, 0.1241], ["W", 0.35, 0.0158, 0.0623], ["S", 0.0177, 0.6834, 0.9994], ["S", 0.0165, 0.6841, 0.1223], ["W", 0.1859, 0.1834, 0.0629], ["S", 0.8515, 0.8525, 0.9996], ["S", 0.8512, 0.8502, 0.123], ["W", 0.3508, 0.516, 0.062], ["S", 0.0211, 0.187, 0.0028], ["S", 0.0176, 0.1834, 0.1248], ["W", 0.5175, 0.8516, 0.0615], ["S", 0.1837, 0.5155, 0.0008], ["S", 0.1853, 0.5189, 0.1243], ["W", 0.516, 0.3483, 0.0615], ["S", 0.1849, 0.0177, 0.9998], ["S", 0.1825, 0.0147, 0.1235], ["W", 0.6862, 0.6848, 0.0607], ["S", 0.3503, 0.3491, 0.0003], ["S", 0.3522, 0.3505, 0.1241], ["W", 0.851, 0.0174, 0.0626], ["S", 0.5173, 0.6832, 0.0004], ["S", 0.5214, 0.6865, 0.1211], ["W", 0.6845, 0.1839, 0.0627], ["S", 0.3507, 0.8501, 1.0], ["S", 0.3502, 0.8484, 0.1239], ["W", 0.8511, 0.5166, 0.061], ["S", 0.5176, 0.1819, 0.0007], ["S", 0.5171, 0.1831, 0.1246], ["W", 0.0175, 0.8509, 0.061], ["S", 0.6836, 0.5157, 0.9993], ["S", 0.6824, 0.516, 0.1215], ["W", 0.018, 0.3516, 0.0635], ["S", 0.6844, 0.0184, 0.0007], ["S", 0.684, 0.0168, 0.1241], ["Y", 0.2088, 0.338, 0.6253], ["Y", 0.4743, 0.1758, 0.4364], ["O", 0.8177, 0.9523, 0.3984], ["N", 0.5343, 0.0022, 0.4438], ["O", 0.6827, 0.367, 0.2761], ["O", 0.2448, 0.1281, 0.4566], ["O", 0.454, 0.4532, 0.6353], ["O", 0.9099, 0.4378, 0.687], ["O", 0.1763, 0.9884, 0.2451], ["Y", 0.5791, 0.5021, 0.5613], ["O", 0.9485, 0.9186, 0.6635], ["O", 0.146, 0.5738, 0.8735], ["N", 0.448, 0.2926, 0.7687], ["Y", 0.9533, 0.1824, 0.5272], ["O", 0.7505, 0.6024, 0.4953], ["Y", 0.6675, 0.434, 0.3572], ["O", 0.8868, 0.2913, 0.346], ["O", 0.7936, 0.2334, 0.8411], ["O", 0.4581, 0.365, 0.3933], ["Y", 0.6688, 0.8119, 0.3325], ["Y", 0.6958, 0.0101, 0.845], ["O", 0.9034, 0.5998, 0.3443], ["Y", 0.3775, 0.7021, 0.4599], ["O", 0.2477, 0.7453, 0.4018], ["O", 0.6149, 0.5883, 0.3164], ["O", 0.7051, 0.3181, 0.4231], ["O", 0.2774, 0.4891, 0.415], ["O", 0.3737, 0.0252, 0.7013], ["O", 0.8892, 0.0813, 0.8981], ["O", 0.1516, 0.4917, 0.3068], ["Y", 0.0189, 0.0095, 0.8467], ["O", 0.2775, 0.1665, 0.6354], ["O", 0.9563, 0.7972, 0.8785], ["O", 0.5411, 0.8164, 0.8865], ["Y", 0.3491, 0.3761, 0.4643], ["O", 0.1914, 0.2708, 0.5401], ["O", 0.4563, 0.5735, 0.7915], ["Y", 0.2785, 0.3576, 0.7811], ["Y", 0.2834, 0.6938, 0.2552], ["O", 0.3918, 0.3338, 0.2763], ["O", 0.8358, 0.9685, 0.8006], ["O", 0.7884, 0.2401, 0.5374], ["Y", 0.0651, 0.4323, 0.3959], ["O", 0.8661, 0.919, 0.2854], ["O", 0.0733, 0.6648, 0.2479], ["Y", 0.8466, 0.5904, 0.6534], ["Y", 0.7557, 0.1266, 0.4068], ["N", 0.4124, 0.5726, 0.2297], ["Y", 0.9306, 0.452, 0.2782], ["Y", 0.7921, 0.2625, 0.6281], ["O", 0.6764, 0.3883, 0.6223], ["O", 0.2631, 0.4371, 0.7062], ["O", 0.4364, 0.7233, 0.3168], ["O", 0.4733, 0.1309, 0.345], ["Y", 0.3612, 0.4851, 0.3292], ["Y", 0.3611, 0.7417, 0.8281], ["O", 0.9659, 0.8478, 0.4594], ["Y", 0.0134, 0.3285, 0.8637], ["O", 0.1857, 0.5261, 0.6187], ["Y", 0.8243, 0.3439, 0.7666], ["Y", 0.0446, 0.7318, 0.409], ["Y", 0.3423, 0.035, 0.7871], ["O", 0.5538, 0.7486, 0.4105], ["O", 0.9523, 0.1847, 0.6171], ["O", 0.1274, 0.1974, 0.3394], ["Y", 0.1571, 0.9438, 0.6683], ["Y", 0.0461, 0.0474, 0.4093], ["O", 0.7571, 0.7048, 0.6002], ["Y", 0.9305, 0.7747, 0.5423], ["O", 0.841, 0.5277, 0.8053], ["O", 0.9824, 0.2261, 0.4422], ["Y", 0.7818, 0.9303, 0.6185], ["Y", 0.8474, 0.8456, 0.737], ["Y", 0.6282, 0.5045, 0.7977], ["O", 0.6671, 0.1987, 0.707], ["Y", 0.8012, 0.4297, 0.4983], ["Y", 0.986, 0.8008, 0.2807], ["O", 0.1491, 0.2394, 0.8478], ["O", 0.8354, 0.23, 0.2415], ["N", 0.494, 0.2879, 0.5174], ["O", 0.5157, 0.9513, 0.7889], ["O", 0.6452, 0.8372, 0.6935], ["O", 0.4038, 0.9293, 0.2662], ["O", 0.2204, 0.7037, 0.7638], ["O", 0.0019, 0.5377, 0.4557], ["Y", 0.6109, 0.1351, 0.2692], ["Y", 0.7175, 0.7828, 0.4643], ["O", 0.1512, 0.901, 0.5747], ["Y", 0.9257, 0.1405, 0.294], ["O", 0.3752, 0.8027, 0.537], ["O", 0.9441, 0.5915, 0.5667], ["Y", 0.1736, 0.696, 0.582], ["Y", 0.4313, 0.9034, 0.3578], ["Y", 0.2781, 0.1262, 0.5458], ["O", 0.4797, 0.5831, 0.5044], ["O", 0.6702, 0.0214, 0.3263], ["Y", 0.1324, 0.5445, 0.7039], ["O", 0.0973, 0.7197, 0.6619], ["O", 0.0439, 0.3893, 0.7812], ["Y", 0.5452, 0.9765, 0.7009], ["N", 0.7061, 0.6066, 0.7224], ["O", 0.8108, 0.6541, 0.2248], ["O", 0.1098, 0.9209, 0.3558], ["O", 0.6351, 0.0278, 0.6195], ["Y", 0.5831, 0.4877, 0.2395], ["Y", 0.509, 0.6053, 0.6983], ["Y", 0.0594, 0.723, 0.8166], ["Y", 0.2821, 0.1329, 0.3128], ["O", 0.2717, 0.8756, 0.8491], ["Y", 0.4884, 0.2722, 0.6782], ["Y", 0.5854, 0.9979, 0.5314], ["N", 0.0893, 0.926, 0.7729], ["N", 0.7748, 0.9509, 0.5285], ["H", 0.8631, 0.6394, 0.1974], ["H", 0.3611, 0.5079, 0.1986], ["H", 0.244, 0.96, 0.2349], ["H", 0.4836, 0.6664, 0.2128], ["H", 0.8858, 0.0725, 0.9358], ["H", 0.1564, 0.6084, 0.9093], ["H", 0.9299, 0.7567, 0.9132], ["H", 0.5461, 0.7727, 0.9186]]}, "structure_after_r2scan": {"lattice_angstrom": [[10.97, 0.0, 0.0], [-5.485, 9.5, 0.0], [0.0, 0.0, 25.33]], "sites_fractional": [["W", 0.1967, 0.6981, 0.0618], ["S", 0.8646, 0.3636, 0.9998], ["S", 0.8625, 0.3655, 0.1247], ["W", 0.3624, 0.0297, 0.0615], ["S", 0.0304, 0.6975, 0.9994], ["S", 0.0296, 0.6983, 0.1231], ["W", 0.1973, 0.1971, 0.0621], ["S", 0.8641, 0.8659, 0.9996], ["S", 0.8634, 0.8636, 0.1238], ["W", 0.3636, 0.5302, 0.0619], ["S", 0.0323, 0.2007, 0.0017], ["S", 0.0302, 0.197, 0.1248], ["W", 0.5298, 0.8651, 0.0614], ["S", 0.1961, 0.5298, 0.0008], ["S", 0.1976, 0.5324, 0.1243], ["W", 0.5288, 0.3625, 0.0602], ["S", 0.1968, 0.0315, 0.9992], ["S", 0.1965, 0.03, 0.1236], ["W", 0.6984, 0.698, 0.0609], ["S", 0.3618, 0.3634, 0.9992], ["S", 0.3647, 0.3634, 0.1234], ["W", 0.8632, 0.0312, 0.0624], ["S", 0.5298, 0.6968, 0.0002], ["S", 0.5334, 0.6998, 0.1219], ["W", 0.6973, 0.1982, 0.0622], ["S", 0.3627, 0.8635, 0.9993], ["S", 0.3632, 0.8638, 0.124], ["W", 0.8634, 0.5304, 0.0612], ["S", 0.53, 0.1955, 0.9994], ["S", 0.5291, 0.1972, 0.1236], ["W", 0.0303, 0.8649, 0.0613], ["S", 0.6969, 0.5302, 0.9987], ["S", 0.6932, 0.5278, 0.1218], ["W", 0.0294, 0.3649, 0.0633], ["S", 0.6963, 0.0318, 0.0003], ["S", 0.6959, 0.0308, 0.1243], ["Y", 0.2047, 0.3319, 0.6256], ["Y", 0.4697, 0.1716, 0.4376], ["O", 0.818, 0.9519, 0.3967], ["N", 0.5288, 0.9984, 0.444], ["O", 0.6815, 0.3655, 0.2773], ["O", 0.2425, 0.1231, 0.4569], ["O", 0.4487, 0.4458, 0.6351], ["O", 0.9057, 0.4343, 0.6866], ["O", 0.1721, 0.9767, 0.2452], ["Y", 0.5734, 0.4982, 0.5612], ["O", 0.9423, 0.9089, 0.6614], ["O", 0.1432, 0.5696, 0.8728], ["N", 0.445, 0.2882, 0.7676], ["Y", 0.9499, 0.1801, 0.5277], ["O", 0.7457, 0.599, 0.4949], ["Y", 0.6636, 0.4289, 0.3593], ["O", 0.8814, 0.2865, 0.3475], ["O", 0.7902, 0.2316, 0.8407], ["O", 0.4506, 0.3597, 0.3928], ["Y", 0.6621, 0.8061, 0.3341], ["Y", 0.6934, 0.0094, 0.8428], ["O", 0.9008, 0.598, 0.3447], ["Y", 0.376, 0.6958, 0.4612], ["O", 0.2417, 0.7358, 0.4022], ["O", 0.6112, 0.5836, 0.3176], ["O", 0.7006, 0.3138, 0.4239], ["O", 0.2741, 0.4845, 0.4152], ["O", 0.3703, 0.0221, 0.7008], ["O", 0.8867, 0.0782, 0.8972], ["O", 0.1474, 0.4872, 0.3085], ["Y", 0.0176, 0.0092, 0.843], ["O", 0.272, 0.1603, 0.6348], ["O", 0.9534, 0.799, 0.8767], ["O", 0.5367, 0.8209, 0.8872], ["Y", 0.3403, 0.3687, 0.4651], ["O", 0.1869, 0.2651, 0.5401], ["O", 0.4567, 0.569, 0.7915], ["Y", 0.2784, 0.3553, 0.7805], ["Y", 0.2769, 0.6863, 0.26], ["O", 0.3891, 0.3287, 0.2751], ["O", 0.8337, 0.9693, 0.7985], ["O", 0.7846, 0.2363, 0.5374], ["Y", 0.0617, 0.43, 0.3974], ["O", 0.8593, 0.9102, 0.2852], ["O", 0.0634, 0.6529, 0.2461], ["Y", 0.8423, 0.5863, 0.6528], ["Y", 0.7528, 0.1235, 0.409], ["N", 0.413, 0.5768, 0.2297], ["Y", 0.9252, 0.4427, 0.2803], ["Y", 0.788, 0.2579, 0.6281], ["O", 0.6733, 0.3843, 0.6216], ["O", 0.2609, 0.4346, 0.7061], ["O", 0.4314, 0.7166, 0.3196], ["O", 0.4707, 0.1283, 0.3453], ["Y", 0.3566, 0.4764, 0.3317], ["Y", 0.3571, 0.741, 0.8273], ["O", 0.9639, 0.846, 0.46], ["Y", 0.011, 0.3275, 0.8608], ["O", 0.1823, 0.5213, 0.6183], ["Y", 0.8193, 0.3409, 0.7654], ["Y", 0.0417, 0.7282, 0.4102], ["Y", 0.3398, 0.0327, 0.7859], ["O", 0.5534, 0.7463, 0.4122], ["O", 0.9472, 0.1789, 0.6174], ["O", 0.1241, 0.1917, 0.3389], ["Y", 0.1528, 0.9388, 0.6679], ["Y", 0.0449, 0.0454, 0.4102], ["O", 0.749, 0.6999, 0.5991], ["Y", 0.9266, 0.7706, 0.5428], ["O", 0.8382, 0.524, 0.8059], ["O", 0.9825, 0.2236, 0.4426], ["Y", 0.7759, 0.9252, 0.6174], ["Y", 0.8412, 0.8419, 0.7351], ["Y", 0.6252, 0.4997, 0.7965], ["O", 0.6639, 0.194, 0.7067], ["Y", 0.7946, 0.425, 0.4995], ["Y", 0.9796, 0.7941, 0.2825], ["O", 0.147, 0.2383, 0.8471], ["O", 0.8312, 0.2226, 0.2427], ["N", 0.4911, 0.2808, 0.5185], ["O", 0.511, 0.9496, 0.7888], ["O", 0.641, 0.8329, 0.6929], ["O", 0.3993, 0.9247, 0.2666], ["O", 0.2171, 0.7002, 0.763], ["O", 0.9954, 0.5331, 0.456], ["Y", 0.6049, 0.1301, 0.2733], ["Y", 0.7204, 0.7832, 0.4642], ["O", 0.1468, 0.8951, 0.5742], ["Y", 0.9174, 0.1298, 0.2971], ["O", 0.372, 0.7979, 0.5375], ["O", 0.9386, 0.5871, 0.5668], ["Y", 0.1688, 0.6909, 0.5815], ["Y", 0.4265, 0.8996, 0.361], ["Y", 0.2721, 0.1192, 0.546], ["O", 0.4688, 0.5735, 0.5053], ["O", 0.6653, 0.0162, 0.3284], ["Y", 0.1282, 0.54, 0.703], ["O", 0.094, 0.7145, 0.6613], ["O", 0.0387, 0.3863, 0.7799], ["Y", 0.541, 0.9723, 0.7004], ["N", 0.7032, 0.6035, 0.7213], ["O", 0.8112, 0.6522, 0.2216], ["O", 0.108, 0.9166, 0.3562], ["O", 0.63, 0.0237, 0.6194], ["Y", 0.5834, 0.4866, 0.2423], ["Y", 0.5052, 0.6006, 0.6972], ["Y", 0.0553, 0.7213, 0.8141], ["Y", 0.2775, 0.1266, 0.3123], ["O", 0.2654, 0.8711, 0.8489], ["Y", 0.4838, 0.2668, 0.6767], ["Y", 0.579, 0.9968, 0.5316], ["N", 0.0858, 0.9238, 0.771], ["N", 0.77, 0.9504, 0.5272], ["H", 0.8752, 0.6286, 0.2042], ["H", 0.3666, 0.5174, 0.197], ["H", 0.2423, 0.9475, 0.2396], ["H", 0.4873, 0.6733, 0.2158], ["H", 0.8791, 0.0589, 0.9343], ["H", 0.1534, 0.6108, 0.9073], ["H", 0.9225, 0.754, 0.9104], ["H", 0.5499, 0.7684, 0.9146]]}, "definitions": "The barrier for holes is the channel's valence edge less the insulator's, and that for electrons is the insulator's conduction edge less the channel's. By our own rule, the glass's valence edge passes over one filled level for every 20 anions, which in oxides usually puts it 0.2 to 0.7 eV under the highest, and with nitrogen can put it further. Its conduction edge passes over up to as many empty levels that are spread over fewer than ten atoms.", "notes_on_the_results": {"why_null": "Most of this design's stacks have no gap, so charge can cross their interfaces and pin the line-up. The mean barriers are left null, as are those of each stack with no gap."}, "run_times": ["r²SCAN and HSE06 on the channel in our DFT code, 2 runs (3 to 12 atoms): 22 to 28 s each on 16 vCPUs (AMD EPYC, Intel Xeon).", "melt, quench and vibrations of the glass with PET-MAD, 6 runs (102 atoms): 1,821 to 2,378 s each on 4 vCPUs (AMD EPYC).", "r²SCAN relaxation of the glass in our DFT code, 6 runs (102 atoms): 200 to 579 s each on 16 vCPUs (AMD EPYC, Intel Xeon).", "levels of the glass in our DFT code, once with HSE06 and twice with dielectric-dependent PBE0, 6 runs (102 atoms): 327 to 630 s each on 16 vCPUs (AMD EPYC, Intel Xeon).", "melt and quench of the film with PET-MAD, 16 runs (121 atoms): 1,274 to 2,051 s each on 4 vCPUs (AMD EPYC, Intel Xeon).", "relaxation of the sheet on the film with PET-MAD and D3, 16 runs (157 atoms): 256 to 675 s each on 4 vCPUs (AMD EPYC, Intel Xeon).", "r²SCAN+rVV10 relaxation of the stack in our DFT code, 16 runs (157 atoms): 77 to 221 s each on 16 vCPUs (AMD EPYC, Intel Xeon)."]}